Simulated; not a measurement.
{"formula": "CrOF3", "space_group": "P4_1", "property": "a calculation that gave no result", "of": {"calculation": "a switching path"}, "method": {"name": "a switching path, for the crystal as relaxed in r²SCAN+U (U = 1 eV on Cr)", "program": "The DFT code for the ground state"}, "notes": ["The remaining notes are on the crystal's structure and ground state.", "In our tests on five chlorides and bromides, the gap in r²SCAN with a U was up to 1.5 eV too narrow. We have tested no fluoride, whose gap may be several eV too narrow.", "r²SCAN+U can choose the wrong magnetic order, or give one to a crystal that really has none."], "structure": {"cell": {"a": 5.152, "c": 8.871}, "sites": [["Cr", "4a", 0.0713, 0.3883, 0], ["O", "4a", 0.1827, 0.5792, 0.4143], ["F", "4a", 0.0651, 0.8183, 0.6621], ["F", "4a", 0.0771, 0.6489, 0.1241], ["F", "4a", 0.2944, 0.5554, 0.8768]], "relaxed_in": "r²SCAN+U (U = 1 eV on Cr)", "starting_structure": "a calculated one from the Materials Project"}, "ground_state": {"method": "r²SCAN+U", "program": "dft", "energy_above_hull_meV_per_atom": 165, "magnetic_order": "ferromagnetic"}, "notes_on_the_results": {"notes": ["The polarisation would be the change from a reference, a non-polar structure halfway to the reversed crystal, and each one that DFT was given couldn't be relaxed, or changed too far as it relaxed. The search found only far references, which take a large shear, or a shift of over 1.2 Å for some atom or 0.56 Å as a root mean square. A real crystal may well not switch by so long a route. Of three far references that were found, DFT was given only the one that a learned potential, PET-OMat, chose after relaxing each itself. No value here is the potential's."]}, "run_times": {"this_calculation": ["The learned potential PET-OMat, screening of polarisation-switching paths (20 atoms, 3 paths): 16 s on 4 vCPUs (Intel Xeon).", "r²SCAN+U relaxation, 6 runs (20 atoms, spin-polarised): from 94 s (168 k-points, 3 steps) to 4.0 min (432 k-points, 2 steps) on 16 vCPUs, summing to 15 min.", "Together these used 4.1 vCPU-hours."]}}